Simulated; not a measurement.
{"formula": "Y2O2(CO3)", "space_group": "Cmcm", "property": "electronic permittivity and Born charges", "method": {"name": "HSE06 perturbation theory, with the ions held, on the structure from r²SCAN", "program": "dft", "known_error": "In our tests of HSE06 on 19 crystals without moments, the electronic permittivity was typically 2% from the measured one, and at worst 35% too low."}, "notes": ["The indices and the reflectance, at normal incidence, hold well below the gap and above the vibrations, and the polarisability is by Clausius and Mossotti's relation. A single permittivity is a mean over directions, and the single index and the reflectance follow from the mean electronic permittivity. The principal indices are listed lowest first, and the birefringence is their spread.", "Tensors have x along a and y in the plane of a and b, and a Born tensor is that of the atom at its site's listed position, with a row for each direction of the field. An element's sites are numbered in the structure's order.", "The structure's stability wasn't tested in HSE06.", "The remaining notes are on the crystal's structure and ground state.", "The gap in r²SCAN is typically 20 to 30% too narrow, by our tests."], "caution": "The crystal's structure or ground state is in some doubt; see the notes after the results.", "structure": {"cell": {"a": 3.766, "b": 6.834, "c": 15.062}, "sites": [["Y", "8f", 0, 0.1654, 0.0933], ["C", "4c", 0, 0.428, 0.25], ["O", "4c", 0, 0.2425, 0.25], ["O", "8f", 0, 0.1633, 0.5576], ["O", "8f", 0, 0.4837, 0.6744]], "relaxed_in": "r²SCAN", "starting_structure": "a calculated one, made by putting other elements into a structure from the Materials Project or the Crystallography Open Database and relaxing it with the learned potential PET-OMat"}, "values": {"electronic_permittivity": 3.32, "refractive_index": 1.82, "principal_refractive_indices": [1.755, 1.849, 1.861], "birefringence": 0.106, "reflectance_below_the_gap": 0.085, "electronic_polarisability_Å3_per_formula_unit": 10.1, "electronic_permittivity_tensor": [[3.08, 0, 0], [0, 3.42, 0], [0, 0, 3.46]], "born_charges_e": [{"site": "Y", "mean": 3.74, "tensor": [[3.67, 0, 0], [0, 3.68, 0.13], [0, -0.02, 3.86]]}, {"site": "C", "mean": 2.42, "tensor": [[0.26, 0, 0], [0, 3.16, 0], [0, 0, 3.83]]}, {"site": "O1", "mean": -1.6, "tensor": [[-0.59, 0, 0], [0, -2.29, 0], [0, 0, -1.91]]}, {"site": "O2", "mean": -2.33, "tensor": [[-2.38, 0, 0], [0, -2.42, 0.01], [0, 0.01, -2.2]]}, {"site": "O3", "mean": -1.82, "tensor": [[-1.13, 0, 0], [0, -1.7, -0.69], [0, -0.71, -2.63]]}]}, "ground_state": {"method": "r²SCAN", "program": "dft", "energy_above_hull_meV_per_atom": 32, "magnetic_order": "none"}, "notes_on_the_results": {"notes": ["The remaining notes are on the crystal's structure and ground state.", "The crystal lies 32 meV per atom above another structure of this formula, one built by analogy with a form of La₂CO₅, in space group C2/c."]}, "run_times": {"this_property": ["HSE06 single point (16 atoms, 16 k-points): 9 s on 16 vCPUs (AMD EPYC).", "HSE06 DFPT permittivity and Born charges with their ground state (16 atoms, 16 k-points, further k-points of its own for the field's response): 32 s on 16 vCPUs (AMD EPYC).", "Together these used 11 vCPU-minutes."]}}